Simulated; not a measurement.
{"formula": "Sc2Ni3Ru", "space_group": "R-3m", "property": "electric field gradients and quadrupole couplings", "method": {"name": "r²SCAN", "program": "our DFT code", "known_error": "In our tests on 74 crystals, 83 quadrupole couplings of various elements lay typically 10% from the measured ones, and within 25% four times in five, though small ones can be far off."}, "notes": ["The gradients are for atoms at rest. Vzz is the tensor's principal value of largest size. A coupling is the size of eQVzz/h, for the isotope's tabulated quadrupole moment Q (Stone, IAEA, INDC(NDS)-0833, 2021).", "The gradient at Ni is less sure than the known error says. In our repeats of gradients over 0.3 × 10²¹ V/m² that passed our other checks, our DFT code's and VASP's sizes differed by over a quarter at 17 of 48 sites of Ni and 12 of 44 of Ir, against 4% of all others."], "caution": "Some of these results are doubtful; see the notes after them.", "values": {"sites": {"Sc": {"Vzz_1e21_V_per_m2": 0.92, "asymmetry": 0.0, "Vzz_axis": "along c (towards a neighbouring Sc)", "isotope": "45Sc", "quadrupole_coupling_size_MHz": 4.87, "highest_NQR_line_MHz": 1.04}, "Ni": {"Vzz_1e21_V_per_m2": -2.37, "asymmetry": 0.54, "isotope": "61Ni", "quadrupole_coupling_size_MHz": 9.28, "highest_NQR_line_MHz": 4.86}, "Ru": {"Vzz_1e21_V_per_m2": -7.51, "asymmetry": 0.0, "isotope": "101Ru", "quadrupole_coupling_size_MHz": 83.6, "highest_NQR_line_MHz": 25.1}}}, "structure": {"cell": {"a": 4.842, "c": 12.473}, "sites": [["Sc", "6c", 0, 0, 0.3762], ["Ni", "9d", 0.5, 0, 0.5], ["Ru", "3a", 0, 0, 0]], "relaxed_in": "r²SCAN", "starting_structure": "a calculated one from the Alexandria database"}, "ground_state": {"method": "r²SCAN", "program": "our DFT code", "energy_above_hull_meV_per_atom": 19, "magnetic_order": "none"}, "notes_on_the_results": {"notes": ["At Ni and Ru, a coarser mesh of k-points may change the gradient by up to a quarter, or by 0.04 × 10²¹ V/m² where it is small.", "The remaining notes are on the crystal's structure and ground state.", "Another structure of this formula, one from Alexandria in space group P6_3/mmc, lies 15 meV per atom below the crystal."]}, "run_times": {"this_property": ["Our DFT code, r²SCAN single point with electric field gradients (6 atoms, 17×17×17 k-mesh): 13 s on 16 vCPUs (AMD EPYC).", "Our DFT code, r²SCAN single point with electric field gradients (6 atoms, 13×13×13 k-mesh): 31 s on 4 vCPUs (Intel Xeon).", "Together these used 5.5 vCPU-minutes."]}}